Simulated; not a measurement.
{"material": "amorphous SiO₂/largely crystalline HfO₂ with an oxide layer of 75% Sc and 25% Nb", "family": "dipole layers between amorphous silica and largely crystalline hafnia", "design": {"dopant": "Sc", "codopant": "Nb", "share": 25}, "added_cations_1e14_per_cm2": {"Nb": 1.81, "Sc": 5.44}, "method": "Learned potentials made this structure. NEP89 quenched the two films, and PET-MAD relaxed them, and then, with every mass set to 25 u, melted the middle of the stack at 5000 K, held it at 3200 K for 4.5 ps, cooled it to 1400 K in 9 ps and then to 100 K, and relaxed it. r²SCAN at 500 eV (PAW, Γ point, dipole correction) then relaxed it for up to 12 steps, towards 0.12 eV/Å. Atoms tagged 0 stayed where the potentials put them, and those tagged 2 moved as one body. The undoped stacks' and crystalline oxides' values were calculated beforehand in the DFT code, with the same PAW files. A threshold shift is the vacuum step of a blank, which is the same stack with a layer of HfO₂, less this stack's.", "check_against_measurements": "This method missed its check: for six elements, differences between mean shifts were 0.32 V off, where 0.25 was allowed and predicting no change gives 0.44. That supports a large change's direction, and not its size. The other quantities are unchecked. No measured shift was compared for Nb. Measured with Sc alone, in other stacks: −0.05 V for a whole film of its oxide, with fixed charge taken out (Adachi et al., ECS Transactions 11(4), 157, 2007).", "limits": "There is no silicon channel, gate metal or fixed charge, and the layer was put at the interface by hand. The potentials have no explicit long-range electrostatics. PET-MAD's energies favour large dipoles more than r²SCAN's do, so it probably exaggerates differences between layers. The slab's free faces can set its gap. The melt's height is fixed by an assumed volume for each oxide, which the added thickness mostly repeats.", "note": "This is one small glass. Its step scatters from glass to glass by 0.6 to 1.2 V, depending on the layer, so only the mean of many is a prediction. A state's shares are as the DFT code divides it among the atoms, and another division would give other shares.", "zero_of_the_shifts": "The blank only adds HfO₂ to HfO₂, which should shift nothing, yet its vacuum step lies 0.26 ± 0.05 V from that of the stack with no layer, for an unknown cause. So the zero of these shifts is unsure by about that much, and those from the blank were mostly more negative than the measured ones. This layer's mean shift is negative from the blank and positive from the stack with no layer, so the calculation doesn't show which way it moves a threshold.", "threshold_shift_of_all_cells_V": {"mean": -0.209, "standard_error": 0.058, "cells": 128, "mean_from_the_stack_with_no_layer": 0.055}, "r2SCAN": {"vacuum_step_hafnia_less_silica_eV": -1.212, "slab_gap_eV": 3.41, "highest_filled_state_shares": {"O": 0.95, "Si": 0.0, "Hf": 0.05, "Sc": 0.0, "Nb": 0.0}, "lowest_empty_state_shares": {"O": 0.33, "Si": 0.03, "Hf": 0.0, "Sc": 0.11, "Nb": 0.54}, "threshold_shift_V": 0.214, "largest_force_left_eV_per_angstrom": 0.059, "dopants": {"Nb": {"effective_coordination_number": 4.92, "oxygen_bond_angstrom": 1.933, "share_of_its_oxygens_on_Si": 0.36, "share_of_its_oxygens_on_Hf": 0.36}, "Sc": {"effective_coordination_number": 5.18, "oxygen_bond_angstrom": 2.094, "share_of_its_oxygens_on_Si": 0.36, "share_of_its_oxygens_on_Hf": 0.64}}, "Si_O_Si_bridges": 39, "oxygens_on_one_Si": 18, "O_O_bonds": 0}, "structure_from_the_learned_potentials": {"cell_angstrom": [10.5, 10.5, 29.0], "elements": "O O Si Si Si Si O Si O O O Si O O O O O O O O Si Si Si Si O O O O O O O Si O O O O O O Si O Si O O O Si Si Si Si O O Si Si Si O O O Si O O O O O O Si Si Si O O O O O O Hf O O O Hf O Hf O O Hf Hf O Hf O O O O Hf O Hf Hf O O O O O O O O O O O O O O O O Hf O O Hf Hf O Hf O O O O Hf Hf Hf O Hf Hf Hf Hf O O O O O O Hf O O O O Hf Hf O O Hf Sc O Sc O O O O O Nb Sc Sc O O O O Sc O O Sc O Nb O", "tags": "0100001111100111010100100100001000100110110110111110111110110001001100001121112222212221222111221122212121111112122221121212122112112221121121211111111111111111111111", "positions_angstrom": [[1.488, 1.186, 6.913], [3.233, 1.371, 9.835], [5.208, 3.607, 6.257], [2.001, 6.512, 8.478], [0.108, 1.765, 7.608], [2.524, 10.424, 6.687], [7.255, 9.214, 10.988], [8.198, 4.147, 10.328], [1.784, 3.531, 10.809], [5.802, 2.763, 16.068], [9.71, 4.643, 13.628], [10.142, 4.735, 7.908], [2.964, 9.984, 8.206], [9.067, 1.02, 12.706], [4.788, 9.754, 10.204], [9.644, 10.169, 10.494], [0.076, 7.246, 5.114], [9.191, 7.699, 10.105], [6.92, 10.474, 6.126], [7.395, 5.952, 14.44], [5.449, 0.636, 6.46], [6.545, 5.991, 6.399], [4.406, 5.846, 11.539], [3.738, 6.014, 6.122], [5.057, 3.62, 7.874], [8.038, 5.57, 11.124], [7.717, 6.801, 5.643], [5.443, 2.107, 5.78], [2.614, 6.814, 5.29], [1.752, 9.341, 5.756], [2.11, 7.099, 9.979], [5.653, 4.68, 8.937], [9.348, 0.839, 7.098], [1.266, 7.563, 7.482], [5.459, 0.243, 16.735], [9.539, 5.99, 7.087], [3.376, 6.123, 7.707], [3.154, 10.258, 17.969], [9.263, 6.598, 11.287], [9.103, 8.836, 6.229], [5.912, 6.485, 14.004], [0.567, 1.811, 9.129], [10.342, 3.314, 7.127], [9.07, 4.459, 9.031], [8.973, 6.008, 14.046], [9.23, 7.217, 6.043], [1.784, 2.053, 10.183], [8.539, 0.455, 14.162], [4.643, 5.175, 10.091], [0.891, 1.456, 11.469], [1.669, 6.601, 11.48], [4.172, 0.146, 9.085], [4.637, 1.7, 16.427], [6.921, 0.475, 14.208], [3.907, 1.182, 15.046], [0.726, 10.101, 12.913], [10.256, 0.332, 11.851], [7.96, 9.428, 8.323], [1.334, 7.64, 12.603], [6.727, 3.767, 9.805], [6.523, 4.466, 5.831], [3.907, 4.44, 5.694], [3.986, 0.092, 5.94], [8.474, 9.173, 9.902], [1.427, 7.761, 5.865], [8.323, 10.082, 6.896], [4.618, 7.442, 11.298], [0.216, 5.738, 11.268], [5.176, 6.732, 5.932], [1.083, 5.178, 8.518], [6.45, 5.825, 8.05], [5.37, 0.556, 8.079], [5.704, 9.395, 18.374], [2.359, 2.739, 19.8], [7.534, 4.204, 22.064], [9.084, 3.175, 11.242], [10.089, 7.107, 17.157], [8.408, 6.144, 17.912], [7.535, 7.984, 23.443], [0.54, 6.738, 21.861], [4.035, 4.209, 22.073], [5.785, 5.32, 22.347], [4.033, 7.987, 23.449], [2.257, 4.797, 16.396], [5.785, 0.076, 22.356], [0.535, 4.208, 22.073], [9.284, 1.438, 23.836], [4.574, 7.862, 17.739], [2.284, 1.443, 23.843], [4.034, 2.739, 23.467], [5.785, 1.44, 23.833], [0.954, 7.018, 19.914], [7.504, 6.882, 19.687], [2.131, 0.275, 20.325], [2.285, 9.136, 23.88], [2.285, 3.888, 23.886], [4.777, 6.437, 15.142], [9.263, 0.319, 20.217], [9.281, 3.884, 23.885], [0.538, 9.462, 22.063], [4.027, 1.49, 21.88], [3.887, 5.479, 18.213], [2.283, 6.693, 23.826], [1.022, 2.599, 13.867], [7.533, 1.486, 21.878], [9.134, 5.626, 20.264], [0.518, 3.06, 18.03], [5.956, 5.666, 20.127], [5.44, 5.534, 12.741], [2.245, 4.224, 18.376], [9.1, 3.824, 16.531], [4.023, 6.738, 21.863], [7.636, 2.431, 16.676], [0.537, 7.986, 23.448], [5.787, 9.132, 23.875], [2.285, 0.082, 22.361], [7.535, 9.458, 22.057], [5.737, 8.202, 20.045], [1.307, 1.079, 15.982], [4.033, 9.463, 22.063], [0.271, 3.542, 12.223], [0.534, 2.739, 23.468], [3.645, 1.194, 19.516], [9.286, 6.688, 23.815], [0.536, 1.656, 19.771], [9.285, 5.319, 22.347], [2.284, 5.326, 22.352], [4.21, 6.872, 19.717], [5.592, 0.518, 19.789], [5.788, 3.885, 23.886], [9.437, 2.894, 20.066], [0.515, 0.309, 18.27], [5.783, 6.691, 23.814], [0.536, 1.49, 21.881], [7.535, 2.737, 23.464], [7.504, 8.625, 18.311], [2.559, 8.035, 19.82], [9.283, 9.129, 23.873], [2.31, 5.427, 20.203], [9.297, 4.317, 18.595], [9.286, 0.076, 22.356], [10.196, 9.065, 16.699], [7.533, 6.732, 21.859], [3.382, 6.466, 16.559], [0.296, 8.516, 14.096], [4.509, 10.13, 12.839], [9.197, 9.851, 18.388], [6.0, 8.097, 13.57], [9.949, 8.042, 19.096], [2.028, 9.393, 15.072], [1.757, 7.671, 17.034], [9.125, 7.139, 12.816], [1.613, 9.841, 16.952], [2.065, 0.775, 14.151], [0.22, 2.803, 15.756], [3.79, 2.299, 17.699], [9.008, 1.581, 15.292], [7.465, 3.349, 18.503], [0.563, 5.654, 18.337], [5.335, 10.081, 14.664], [9.082, 9.479, 14.35], [7.929, 0.888, 17.94], [7.745, 1.787, 19.808], [9.888, 6.737, 15.185], [5.502, 8.992, 11.771], [2.871, 5.627, 12.006]]}, "structure_after_r2SCAN": {"cell_angstrom": [10.5, 10.5, 29.0], "elements": "O O Si Si Si Si O Si O O O Si O O O O O O O O Si Si Si Si O O O O O O O Si O O O O O O Si O Si O O O Si Si Si Si O O Si Si Si O O O Si O O O O O O Si Si Si O O O O O O Hf O O O Hf O Hf O O Hf Hf O Hf O O O O Hf O Hf Hf O O O O O O O O O O O O O O O O Hf O O Hf Hf O Hf O O O O Hf Hf Hf O Hf Hf Hf Hf O O O O O O Hf O O O O Hf Hf O O Hf Sc O Sc O O O O O Nb Sc Sc O O O O Sc O O Sc O Nb O", "tags": "0100001111100111010100100100001000100110110110111110111110110001001100001121112222212221222111221122212121111112122221121212122112112221121121211111111111111111111111", "positions_angstrom": [[1.488, 1.186, 6.913], [3.277, 1.424, 9.768], [5.208, 3.607, 6.257], [2.001, 6.512, 8.478], [0.108, 1.765, 7.608], [2.524, 10.424, 6.687], [7.223, 9.135, 10.941], [8.183, 4.019, 10.291], [1.583, 3.35, 10.944], [6.024, 2.423, 16.192], [9.676, 4.402, 13.488], [10.142, 4.735, 7.908], [2.964, 9.984, 8.206], [9.433, 0.982, 12.759], [4.716, 9.708, 10.21], [9.673, 9.954, 10.57], [0.076, 7.246, 5.114], [9.082, 7.56, 10.026], [6.92, 10.474, 6.126], [7.431, 5.765, 14.361], [5.449, 0.636, 6.46], [6.545, 5.991, 6.399], [4.377, 5.776, 11.519], [3.738, 6.014, 6.122], [5.057, 3.62, 7.874], [8.038, 5.416, 11.126], [7.717, 6.801, 5.643], [5.443, 2.107, 5.78], [2.614, 6.814, 5.29], [1.752, 9.341, 5.756], [2.113, 7.055, 9.998], [5.653, 4.68, 8.937], [9.348, 0.839, 7.098], [1.266, 7.563, 7.482], [5.656, -0.151, 16.733], [9.539, 5.99, 7.087], [3.376, 6.123, 7.707], [3.392, 9.758, 17.959], [9.256, 6.46, 11.211], [9.103, 8.836, 6.229], [5.965, 6.335, 13.932], [0.547, 1.759, 9.135], [10.342, 3.314, 7.127], [9.055, 4.417, 9.009], [9.0, 5.797, 13.932], [9.23, 7.217, 6.043], [1.782, 1.95, 10.179], [8.816, 0.32, 14.186], [4.638, 5.214, 10.04], [1.109, 1.068, 11.391], [1.647, 6.412, 11.458], [4.172, 0.146, 9.085], [4.868, 1.348, 16.493], [7.211, 0.51, 14.335], [4.152, 0.908, 15.087], [0.895, 9.809, 12.948], [10.46, 0.032, 11.866], [7.96, 9.428, 8.323], [1.392, 7.324, 12.716], [6.691, 3.718, 9.772], [6.523, 4.466, 5.831], [3.907, 4.44, 5.694], [3.986, 0.092, 5.94], [8.464, 9.067, 9.884], [1.427, 7.761, 5.865], [8.323, 10.082, 6.896], [4.494, 7.396, 11.39], [0.195, 5.686, 11.114], [5.176, 6.732, 5.932], [1.083, 5.178, 8.518], [6.45, 5.825, 8.05], [5.37, 0.556, 8.079], [5.811, 8.877, 18.333], [2.543, 2.216, 19.855], [7.711, 3.663, 22.027], [8.988, 2.939, 11.137], [10.278, 6.637, 17.091], [8.585, 5.702, 17.912], [7.712, 7.444, 23.406], [0.716, 6.197, 21.824], [4.211, 3.668, 22.036], [5.962, 4.779, 22.31], [4.21, 7.446, 23.412], [2.338, 4.17, 16.367], [5.962, -0.465, 22.318], [0.711, 3.667, 22.036], [9.461, 0.898, 23.798], [4.708, 7.314, 17.699], [2.46, 0.902, 23.806], [4.211, 2.198, 23.43], [5.962, 0.9, 23.796], [1.084, 6.492, 19.876], [7.647, 6.396, 19.644], [2.307, -0.259, 20.29], [2.462, 8.595, 23.843], [2.461, 3.347, 23.849], [4.838, 6.168, 15.066], [9.44, -0.195, 20.156], [9.458, 3.343, 23.848], [0.714, 8.921, 22.026], [4.204, 0.949, 21.843], [4.043, 4.954, 18.139], [2.46, 6.152, 23.789], [1.196, 2.282, 13.912], [7.71, 0.945, 21.841], [9.36, 5.188, 20.236], [0.725, 2.582, 18.104], [6.125, 5.152, 20.079], [5.475, 5.435, 12.648], [2.486, 3.666, 18.412], [9.394, 3.487, 16.542], [4.199, 6.197, 21.826], [7.914, 2.054, 16.623], [0.713, 7.445, 23.411], [5.963, 8.591, 23.838], [2.461, -0.459, 22.324], [7.711, 8.918, 22.02], [5.868, 7.686, 19.991], [1.632, 0.748, 16.056], [4.21, 8.922, 22.026], [0.112, 3.047, 12.332], [0.711, 2.198, 23.43], [3.834, 0.68, 19.555], [9.462, 6.148, 23.778], [0.706, 1.149, 19.759], [9.461, 4.778, 22.31], [2.461, 4.785, 22.315], [4.358, 6.336, 19.661], [5.782, -0.019, 19.767], [5.964, 3.344, 23.849], [9.616, 2.401, 20.076], [0.703, -0.168, 18.227], [5.96, 6.15, 23.776], [0.713, 0.95, 21.843], [7.711, 2.196, 23.426], [7.654, 8.185, 18.285], [2.708, 7.481, 19.763], [9.46, 8.588, 23.836], [2.483, 4.898, 20.168], [9.509, 3.861, 18.61], [9.463, -0.465, 22.319], [10.421, 8.624, 16.558], [7.71, 6.191, 21.822], [3.498, 5.948, 16.498], [0.398, 8.253, 14.172], [4.708, 10.111, 12.865], [9.369, 9.396, 18.281], [6.052, 7.965, 13.558], [10.192, 7.598, 18.965], [2.225, 9.094, 15.035], [1.936, 7.174, 16.86], [9.145, 6.97, 12.758], [1.834, 9.453, 16.906], [2.298, 0.492, 14.182], [0.648, 2.58, 15.88], [3.992, 1.871, 17.779], [9.418, 1.272, 15.362], [7.702, 2.897, 18.476], [0.761, 5.194, 18.266], [5.646, 9.93, 14.642], [9.174, 9.281, 14.201], [8.178, 0.482, 17.849], [7.939, 1.294, 19.76], [9.935, 6.425, 15.106], [5.49, 8.908, 11.727], [2.865, 5.414, 11.911]]}, "run_times": ["melt and quench of 2 cells with the learned potential PET-MAD, 64 runs (166 atoms): 2,977 to 4,756 s each on 4 vCPUs (AMD EPYC, Intel Xeon).", "r²SCAN relaxation, 128 runs (166 atoms): 106 to 1,069 s each on 16 vCPUs (AMD EPYC, Intel Xeon).", "HSE06 single point, 4 runs (166 atoms): 467 to 502 s each on 16 vCPUs (AMD EPYC)."]}